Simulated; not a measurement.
{"formula": "CrTe", "space_group": "P6_3/mmc", "property": "magnetic moments under pressure", "method": {"name": "r²SCAN, from cells of slightly less and more volume with the shape and atoms relaxed, at 0 K", "program": "dft", "known_error": "In our tests of r²SCAN on three strongly magnetic metals, the net moment's fall with pressure was within 12% of the measured one in two of them, but three times too small in YFe₂, and in 29 crystals whose d ln m/d ln V was 1 or more, another meta-GGA found no magnetic order in half, and typically differed by a factor of two in the rest."}, "notes": ["r²SCAN can give V, Cr or Mn moments that are too large, or that the real metal lacks, and may then make it far too soft. In one test, on ten metals in which a third or more of the atoms were of those elements and had at least 1 μB, three bulk moduli were 24 to 43% below the measured ones, and the rest within 18%.", "The values leave out spin–orbit coupling.", "The remaining notes are on the crystal's structure and ground state.", "r²SCAN can give a metal moments that are too large, or that the real one lacks, and can choose the wrong order.", "r²SCAN's large moments on Cr made several metals' volumes over 5% too large in our tests.", "r²SCAN puts the magnetic metals Cr, Fe and Co too low in energy beside many of their compounds, so this crystal's energy above the hull may be too high."], "structure": {"cell": {"a": 4.127, "c": 6.44}, "sites": [["Cr", "2a", 0, 0, 0], ["Te", "2c", "1/3", "2/3", 0.25]], "relaxed_in": "r²SCAN", "starting_structure": "a calculated one from the Materials Project"}, "values": {"log_moment_slope_with_log_volume": 0.27, "hydrostatic_bulk_modulus_GPa": 65.3}, "measured": ["Measured: bulk modulus 45.2 GPa."], "ground_state": {"method": "r²SCAN", "program": "dft", "energy_above_hull_meV_per_atom": 29, "magnetic_order": "ferromagnetic"}, "notes_on_the_results": {"notes": ["With 2% less and more volume (steps of 0.02 in ln V), and the shape and atoms relaxed, in the same magnetic order, the pressure changes by +1.37 and −1.25 GPa, which is a bulk modulus of 65.3 GPa. Each 1% of volume changes a by 0.32% and c by 0.35%.", "The integral of the spin density's size, which is 2.20 μB per atom, changes by −0.54% when squeezed and by +0.55% when stretched, so d ln m/d ln V is 0.27. The net moment doesn't change.", "The remaining notes are on the crystal's structure and ground state.", "The crystal's relaxation began in space group Pnma with 8 atoms in the primitive cell, and ended within 0.03 Å of the higher symmetry of space group P6_3/mmc."]}, "run_times": {"this_property": ["r²SCAN relaxation in a fixed cell, 8 runs (8 atoms, 450 k-points, spin-polarised): from 14 s (1 step) to 21 s (2 steps) on 16 vCPUs (AMD EPYC), summing to 2.4 min."]}}